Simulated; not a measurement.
{"material": "amorphous Si₁₂Ge₈Te₈₀", "nominal_atomic_percent": {"Ge": 8.0, "Si": 12.0, "Te": 80.0}, "how_its_cells_were_made": "A learned potential (a NEP) cooled 6 melts of about 100 atoms (starting temperature 1200 K) at 0.7 K/ps, under 0.3 GPa, and another, PET-MAD, annealed them. VASP, in r²SCAN+rVV10 without spin, then relaxed each glass's atoms and volume at 0 K. The melts were cooled under a load, which was chosen to bring six trial glasses near their measured densities. So fast a quench leaves more disorder than a real glass has, and the composition may really crystallise or unmix.", "cell": "Number 6 of 6. One cell's values scatter about the glass's.", "atoms_in_the_cell": {"Ge": 8, "Si": 12, "Te": 80}, "structure": {"method": "A learned potential's quench, last relaxed in r²SCAN+rVV10 by our DFT code.", "cubic_cell_side_angstrom": 15.409, "positions_angstrom": {"Ge": [[2.46, 6.17, 14.61], [5.83, 14.55, 9.09], [7.14, 9.18, 12.2], [12.85, 8.94, 4.73], [12.14, 10.24, 2.62], [2.03, 8.5, 9.84], [0.3, 4.97, 10.68], [4.05, 11.89, 1.08]], "Si": [[7.19, 12.45, 14.13], [2.2, 2.73, 13.29], [14.81, 0.21, 13.36], [5.02, 4.16, 7.91], [14.41, 3.34, 5.73], [6.64, 13.57, 6.02], [6.43, 14.91, 1.43], [4.3, 5.2, 4.92], [8.72, 2.33, 0.91], [8.21, 2.68, 9.42], [9.88, 6.77, 12.57], [9.62, 10.08, 5.05]], "Te": [[13.1, 5.4, 6.56], [4.31, 9.6, 9.34], [12.08, 5.97, 13.61], [1.5, 14.87, 9.2], [6.37, 10.86, 0.51], [8.4, 14.97, 4.78], [11.61, 3.93, 3.55], [14.58, 7.02, 4.67], [10.58, 1.55, 2.54], [7.63, 6.93, 4.39], [10.96, 12.19, 5.63], [7.85, 8.53, 9.76], [11.35, 7.04, 0.67], [10.05, 3.33, 11.08], [10.47, 11.12, 12.08], [3.66, 2.59, 9.37], [7.0, 4.88, 9.25], [2.06, 4.42, 4.1], [3.08, 11.49, 7.64], [8.59, 13.85, 2.24], [12.97, 1.47, 12.18], [9.35, 2.22, 7.21], [8.56, 4.44, 3.63], [0.4, 4.58, 13.32], [13.61, 14.45, 3.58], [4.95, 15.3, 6.8], [13.35, 1.24, 6.69], [9.72, 12.71, 14.23], [8.32, 4.8, 12.73], [15.04, 2.85, 9.38], [4.49, 4.58, 15.09], [1.26, 3.69, 6.82], [14.26, 8.19, 12.58], [5.96, 11.68, 4.44], [9.56, 9.89, 2.53], [7.22, 0.72, 10.69], [5.16, 7.45, 12.21], [14.5, 10.93, 9.17], [0.93, 14.28, 2.99], [1.2, 6.44, 1.45], [13.55, 11.13, 6.04], [0.92, 13.65, 6.79], [10.41, 7.64, 10.26], [10.82, 12.93, 10.08], [0.82, 9.2, 1.32], [0.7, 10.15, 11.49], [1.32, 0.5, 5.21], [0.4, 8.31, 7.79], [11.91, 1.57, 14.82], [7.34, 12.57, 8.24], [8.68, 4.86, 0.81], [14.37, 3.16, 3.24], [9.15, 1.05, 14.24], [2.31, 2.57, 0.39], [4.08, 6.39, 7.12], [2.62, 12.57, 14.49], [13.53, 13.5, 10.15], [11.88, 2.91, 8.39], [5.66, 3.2, 5.63], [6.26, 11.65, 11.94], [5.97, 14.65, 14.37], [12.95, 9.34, 0.3], [5.23, 6.61, 3.07], [6.38, 1.95, 1.84], [12.58, 12.76, 1.74], [8.87, 8.52, 14.09], [7.32, 9.82, 6.06], [2.67, 6.08, 10.5], [4.47, 13.96, 2.76], [3.68, 13.45, 10.22], [0.04, 12.44, 0.38], [3.11, 10.11, 2.71], [13.84, 6.75, 10.27], [3.24, 8.56, 13.91], [15.03, 1.14, 0.25], [4.41, 3.35, 12.22], [10.73, 8.02, 5.97], [1.66, 0.51, 12.3], [1.89, 9.68, 5.85], [14.31, 13.08, 13.21]]}}, "density": {"method": "The volume that VASP's r²SCAN+rVV10 gave after the learned potential's quench.", "known_error": "It was about 4% under the measured density in 32 chalcogenide glasses and films.", "g_per_cm3": 5.05}, "thermal_conductivity": {"method": "Calculated by the harmonic theory of Allen and Feldman, in r²SCAN+rVV10 without spin, by our plane-wave PAW DFT code. That relaxed the cell's atoms again at its volume, to 0.003 eV/Å, and found its force constants by perturbation theory, at 300 eV and Γ. They were interpolated to 4×4×4 wavevectors, with the long-ranged forces of the Born charges. A mode's diffusivity sums its couplings to the others by the heat flux, and we gave that sum's delta function a Gaussian's standard deviation of 0.28 meV, which is four spacings of the lower half of the modes. The modes have Bose–Einstein statistics, and the structure is frozen at every temperature. Anharmonicity, the long free paths of sound waves, any electrons' heat and a film's interfaces are left out.", "known_error": "It usually reads low, and it failed its check on changes. For about 35 chalcogenide glasses and films at room temperature, it gave a median of about 0.75 of the measured value, and 0.6 to 1.15 for eight in ten. Most bulk selenides read about 0.7, as did Ge₂Sb₂Te₅, the best-measured film, while one laboratory's films and two Te-rich glasses mostly read high. It followed the changes among bulk Ge–Ga–Se glasses, but among like tellurides it did worse than assuming none. Other temperatures are unchecked, and many such glasses soften or crystallise below 600 K.", "at_300_k_w_per_m_k": 0.114, "along_x_y_and_z_at_300_k_w_per_m_k": [0.125, 0.109, 0.107], "by_temperature_w_per_m_k": {"100 K": 0.108, "150 K": 0.111, "200 K": 0.113, "250 K": 0.113, "300 K": 0.114, "400 K": 0.114, "500 K": 0.114, "600 K": 0.114}}, "dielectric_response": {"method": "Perturbation theory in r²SCAN+rVV10 by our DFT code, on one shifted k-point, with the ions' part from the harmonic modes at Γ. One soft mode can dominate that part in a cell.", "known_error": "These weren't checked against measurements, and defect levels in a quenched cell's gap can inflate them. In 99 chalcogenide cells the electronic constant was a median 6% above that of a method in VASP, and the static one 9%. In this cell, the program warned that the k-points may be too few for this response.", "electronic_dielectric_constant": 13.8, "static_dielectric_constant": 22.9, "mean_born_charges_e": {"Ge": 2.08, "Si": 2.2, "Te": -0.54}}, "run_times": ["r²SCAN+rVV10 relaxation, perturbation theory with a field and Allen–Feldman sums in our DFT code (100 atoms): 3,265 s on 16 vCPUs (AMD EPYC)."]}